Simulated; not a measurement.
{"material": "amorphous SiO₂/largely crystalline HfO₂ with an oxide layer of 50% In and 50% Nb", "family": "dipole layers between amorphous silica and largely crystalline hafnia", "design": {"dopant": "Nb", "codopant": "In", "share": 50}, "added_cations_1e14_per_cm2": {"In": 3.63, "Nb": 3.63}, "method": "Learned potentials made this structure. NEP89 quenched the two films, and PET-MAD relaxed them, and then, with every mass set to 25 u, melted the middle of the stack at 5000 K, held it at 3200 K for 4.5 ps, cooled it to 1400 K in 9 ps and then to 100 K, and relaxed it. r²SCAN at 500 eV (PAW, Γ point, dipole correction) then relaxed it for up to 12 steps, towards 0.12 eV/Å. Atoms tagged 0 stayed where the potentials put them, and those tagged 2 moved as one body. The undoped stacks' and crystalline oxides' values were calculated beforehand in the DFT code, with the same PAW files. A threshold shift is the vacuum step of a blank, which is the same stack with a layer of HfO₂, less this stack's.", "check_against_measurements": "This method missed its check: for six elements, differences between mean shifts were 0.32 V off, where 0.25 was allowed and predicting no change gives 0.44. That supports a large change's direction, and not its size. The other quantities are unchecked. No measured shift was compared for In. No measured shift was compared for Nb.", "limits": "There is no silicon channel, gate metal or fixed charge, and the layer was put at the interface by hand. The potentials have no explicit long-range electrostatics. PET-MAD's energies favour large dipoles more than r²SCAN's do, so it probably exaggerates differences between layers. The slab's free faces can set its gap. The melt's height is fixed by an assumed volume for each oxide, which the added thickness mostly repeats.", "note": "This is one small glass. Its step scatters from glass to glass by 0.6 to 1.2 V, depending on the layer, so only the mean of many is a prediction. A state's shares are as the DFT code divides it among the atoms, and another division would give other shares.", "zero_of_the_shifts": "The blank only adds HfO₂ to HfO₂, which should shift nothing, yet its vacuum step lies 0.26 ± 0.05 V from that of the stack with no layer, for an unknown cause. So the zero of these shifts is unsure by about that much, and those from the blank were mostly more negative than the measured ones. This layer's mean shift is negative from the blank and positive from the stack with no layer, so the calculation doesn't show which way it moves a threshold.", "threshold_shift_of_all_cells_V": {"mean": -0.036, "standard_error": 0.068, "cells": 126, "mean_from_the_stack_with_no_layer": 0.229}, "r2SCAN": {"vacuum_step_hafnia_less_silica_eV": -2.661, "slab_gap_eV": 2.679, "highest_filled_state_shares": {"O": 0.94, "Si": 0.03, "Hf": 0.0, "In": 0.01, "Nb": 0.01}, "lowest_empty_state_shares": {"O": 0.47, "Si": 0.01, "Hf": 0.12, "In": 0.38, "Nb": 0.02}, "threshold_shift_V": 0.737, "largest_force_left_eV_per_angstrom": 0.093, "dopants": {"In": {"effective_coordination_number": 4.41, "oxygen_bond_angstrom": 2.124, "share_of_its_oxygens_on_Si": 0.41, "share_of_its_oxygens_on_Hf": 0.76}, "Nb": {"effective_coordination_number": 4.65, "oxygen_bond_angstrom": 1.919, "share_of_its_oxygens_on_Si": 0.17, "share_of_its_oxygens_on_Hf": 0.78}}, "Si_O_Si_bridges": 40, "oxygens_on_one_Si": 16, "O_O_bonds": 0}, "structure_from_the_learned_potentials": {"cell_angstrom": [10.5, 10.5, 29.0], "elements": "O O O O O Si O Si O O O O Si O Si O Si O Si O O O O Si O Si Si Si O Si O O O Si O Si Si O Si Si O O Si O O Si O Si O O O O O O O Si Si O O O O Si O O O O O O Si O O Si O O O O Hf O Hf Hf Hf Hf O O O O O O O Hf O O O O O O Hf O Hf Hf O O O O O O Hf O O O O Hf O Hf O O O Hf O Hf O O O O Hf O O O O O Hf Hf Hf O O Hf Hf O O Hf O Hf Hf Hf O O O O O O In O O In Nb O O O O O In O Nb O In Nb Nb O", "tags": "111010001010100110011111111010010001111111010010001100111010000001000010112111222221212221211121221211112122112121212222221122122212111112112112111111111111111111111111", "positions_angstrom": [[4.267, 1.581, 10.429], [2.569, 7.84, 9.807], [5.331, 6.39, 10.424], [7.817, 4.798, 7.822], [6.074, 3.56, 19.507], [1.522, 1.25, 6.071], [5.402, 3.393, 7.565], [4.64, 0.647, 6.202], [6.317, 10.383, 12.653], [2.52, 8.545, 5.251], [3.915, 4.466, 9.625], [1.077, 5.396, 6.551], [4.545, 0.375, 9.332], [9.558, 6.74, 7.783], [8.636, 4.002, 6.665], [9.35, 1.062, 9.011], [1.964, 7.11, 11.106], [3.071, 0.876, 5.957], [10.462, 2.067, 8.424], [1.308, 8.003, 12.28], [0.87, 6.116, 10.468], [7.653, 6.9, 9.475], [3.435, 10.402, 12.352], [10.193, 5.37, 11.273], [9.996, 1.44, 11.543], [0.308, 9.226, 17.501], [6.71, 9.669, 11.268], [1.106, 8.886, 5.968], [7.408, 5.564, 11.826], [4.436, 5.568, 5.57], [0.708, 10.421, 5.508], [0.693, 2.816, 9.657], [4.964, 9.688, 5.568], [10.241, 6.297, 6.363], [1.336, 2.779, 5.465], [5.177, 7.25, 15.477], [4.292, 5.303, 10.969], [8.192, 10.126, 10.823], [3.495, 1.462, 11.885], [8.752, 1.096, 10.526], [3.097, 6.09, 11.714], [9.25, 4.979, 9.988], [2.011, 4.146, 6.098], [8.684, 6.286, 17.792], [1.316, 8.785, 7.595], [4.153, 4.334, 8.049], [2.075, 2.206, 11.819], [5.995, 3.208, 6.04], [0.04, 7.7, 5.585], [4.352, 5.691, 7.19], [10.059, 6.183, 15.195], [9.27, 8.769, 14.255], [7.597, 3.036, 5.935], [9.241, 5.176, 5.696], [3.077, 10.209, 9.129], [0.621, 2.581, 11.259], [6.846, 6.717, 10.871], [9.753, 3.099, 7.406], [6.814, 8.113, 11.657], [5.626, 4.54, 5.175], [3.855, 8.33, 7.49], [4.02, 8.399, 5.86], [4.667, 7.1, 5.124], [5.421, 1.825, 5.436], [1.115, 1.322, 7.616], [5.66, 9.927, 10.04], [2.792, 3.655, 7.451], [5.012, 0.698, 7.786], [2.661, 8.774, 8.512], [3.067, 4.83, 5.056], [4.94, 4.259, 12.04], [8.626, 5.834, 8.751], [0.41, 4.834, 17.727], [6.952, 3.157, 13.887], [2.243, 2.016, 23.943], [5.738, 5.986, 20.383], [4.007, 10.19, 19.761], [6.076, 8.23, 19.355], [7.492, 8.413, 23.516], [2.241, 5.827, 22.421], [0.492, 8.414, 23.519], [0.492, 3.163, 23.518], [7.493, 6.94, 22.128], [8.933, 0.707, 20.192], [0.492, 9.665, 21.934], [0.387, 9.862, 19.022], [0.493, 1.692, 22.128], [5.743, 7.268, 23.942], [0.493, 4.415, 21.936], [7.628, 6.625, 19.502], [9.24, 9.707, 23.889], [9.024, 0.817, 15.432], [1.91, 6.042, 20.23], [4.219, 7.372, 16.879], [9.241, 2.016, 23.942], [9.704, 3.046, 19.765], [3.993, 8.413, 23.519], [7.491, 1.691, 22.128], [4.743, 10.413, 13.834], [5.741, 5.827, 22.42], [4.221, 1.744, 18.749], [2.282, 0.531, 20.345], [9.279, 5.684, 20.326], [8.714, 8.251, 19.784], [2.242, 7.267, 23.944], [6.926, 10.179, 17.622], [5.741, 0.578, 22.418], [9.242, 7.266, 23.944], [5.87, 0.409, 20.316], [9.595, 3.207, 15.879], [3.99, 4.413, 21.937], [3.88, 3.352, 19.864], [7.492, 9.664, 21.932], [2.891, 8.928, 16.177], [3.99, 9.663, 21.935], [4.076, 9.842, 17.824], [2.24, 9.708, 23.892], [2.241, 0.578, 22.419], [0.492, 6.941, 22.129], [9.242, 0.578, 22.417], [5.742, 2.017, 23.943], [5.741, 4.459, 23.894], [1.375, 8.013, 17.696], [1.885, 3.134, 19.944], [7.492, 3.163, 23.519], [3.992, 1.691, 22.129], [0.721, 1.872, 17.791], [3.992, 6.94, 22.132], [7.49, 4.414, 21.935], [2.239, 4.458, 23.895], [4.554, 6.838, 18.95], [9.242, 5.828, 22.419], [5.214, 0.87, 17.03], [1.516, 2.115, 14.84], [5.051, 3.029, 16.169], [7.684, 2.396, 15.567], [0.495, 1.391, 19.643], [9.241, 4.456, 23.892], [4.058, 4.73, 18.482], [7.466, 9.731, 19.535], [5.742, 9.709, 23.892], [0.467, 4.651, 19.708], [7.913, 9.491, 15.748], [3.992, 3.163, 23.52], [3.294, 8.274, 19.741], [1.568, 8.023, 14.941], [3.782, 0.274, 15.621], [6.413, 0.592, 15.295], [4.326, 8.442, 14.64], [0.109, 3.951, 11.951], [4.912, 3.85, 14.145], [7.499, 4.384, 16.391], [9.832, 6.33, 12.528], [7.745, 2.553, 20.026], [5.954, 4.086, 17.56], [7.573, 2.185, 10.622], [5.09, 5.735, 14.974], [6.234, 5.93, 17.961], [6.96, 2.263, 17.572], [6.642, 7.948, 15.61], [1.195, 8.06, 19.945], [9.291, 8.994, 17.084], [0.328, 1.594, 15.953], [4.342, 1.984, 13.235], [7.014, 3.609, 11.849], [9.466, 5.161, 16.575], [0.107, 7.59, 13.812], [1.077, 10.189, 16.411]]}, "structure_after_r2SCAN": {"cell_angstrom": [10.5, 10.5, 29.0], "elements": "O O O O O Si O Si O O O O Si O Si O Si O Si O O O O Si O Si Si Si O Si O O O Si O Si Si O Si Si O O Si O O Si O Si O O O O O O O Si Si O O O O Si O O O O O O Si O O Si O O O O Hf O Hf Hf Hf Hf O O O O O O O Hf O O O O O O Hf O Hf Hf O O O O O O Hf O O O O Hf O Hf O O O Hf O Hf O O O O Hf O O O O O Hf Hf Hf O O Hf Hf O O Hf O Hf Hf Hf O O O O O O In O O In Nb O O O O O In O Nb O In Nb Nb O", "tags": "111010001010100110011111111010010001111111010010001100111010000001000010112111222221212221211121221211112122112121212222221122122212111112112112111111111111111111111111", "positions_angstrom": [[4.304, 1.601, 10.358], [2.554, 7.787, 9.76], [5.312, 6.39, 10.371], [7.817, 4.798, 7.822], [5.891, 3.518, 19.3], [1.522, 1.25, 6.071], [5.402, 3.393, 7.565], [4.64, 0.647, 6.202], [6.352, 10.316, 12.636], [2.52, 8.545, 5.251], [3.854, 4.491, 9.61], [1.077, 5.396, 6.551], [4.569, 0.352, 9.312], [9.558, 6.74, 7.783], [8.636, 4.002, 6.665], [9.377, 1.028, 9.004], [1.937, 7.072, 11.047], [3.071, 0.876, 5.957], [10.462, 2.067, 8.424], [1.192, 8.006, 12.131], [0.92, 5.98, 10.436], [7.672, 6.897, 9.489], [3.412, 10.368, 12.18], [10.199, 5.289, 11.215], [10.025, 1.364, 11.533], [0.144, 9.178, 17.237], [6.745, 9.619, 11.236], [1.106, 8.886, 5.968], [7.35, 5.512, 11.795], [4.436, 5.568, 5.57], [0.708, 10.421, 5.508], [0.659, 2.83, 9.661], [4.964, 9.688, 5.568], [10.241, 6.297, 6.363], [1.336, 2.779, 5.465], [5.047, 7.21, 15.293], [4.257, 5.329, 10.931], [8.249, 10.025, 10.807], [3.487, 1.443, 11.772], [8.783, 1.009, 10.513], [3.099, 6.131, 11.723], [9.237, 4.929, 9.955], [2.011, 4.146, 6.098], [8.506, 6.231, 17.584], [1.316, 8.785, 7.595], [4.153, 4.334, 8.049], [2.087, 2.21, 11.748], [5.995, 3.208, 6.04], [0.04, 7.7, 5.585], [4.352, 5.691, 7.19], [9.901, 6.2, 15.013], [9.122, 8.784, 14.019], [7.597, 3.036, 5.935], [9.241, 5.176, 5.696], [3.095, 10.185, 9.16], [0.607, 2.543, 11.248], [6.824, 6.685, 10.851], [9.753, 3.099, 7.406], [6.789, 8.067, 11.65], [5.626, 4.54, 5.175], [3.855, 8.33, 7.49], [4.02, 8.399, 5.86], [4.667, 7.1, 5.124], [5.421, 1.825, 5.436], [1.115, 1.322, 7.616], [5.697, 9.916, 10.02], [2.792, 3.655, 7.451], [5.012, 0.698, 7.786], [2.661, 8.774, 8.512], [3.067, 4.83, 5.056], [4.892, 4.238, 11.956], [8.626, 5.834, 8.751], [0.238, 4.788, 17.507], [6.854, 3.133, 13.755], [2.053, 1.916, 23.709], [5.535, 5.918, 20.163], [3.821, 10.122, 19.546], [5.901, 8.155, 19.139], [7.303, 8.314, 23.282], [2.051, 5.727, 22.187], [0.302, 8.315, 23.284], [0.303, 3.063, 23.284], [7.303, 6.84, 21.894], [8.754, 0.604, 19.966], [0.302, 9.565, 21.7], [0.213, 9.816, 18.756], [0.303, 1.592, 21.894], [5.554, 7.169, 23.708], [0.303, 4.315, 21.701], [7.452, 6.544, 19.287], [9.05, 9.608, 23.655], [8.909, 0.782, 15.244], [1.72, 5.955, 19.999], [4.071, 7.332, 16.678], [9.052, 1.916, 23.708], [9.506, 2.949, 19.523], [3.803, 8.313, 23.285], [7.302, 1.591, 21.894], [4.682, 10.344, 13.682], [5.552, 5.727, 22.186], [4.044, 1.678, 18.565], [2.092, 0.448, 20.117], [9.095, 5.589, 20.095], [8.555, 8.162, 19.553], [2.052, 7.167, 23.71], [6.776, 10.131, 17.42], [5.551, 0.478, 22.184], [9.052, 7.167, 23.709], [5.702, 0.335, 20.084], [9.482, 3.185, 15.662], [3.8, 4.313, 21.703], [3.689, 3.301, 19.642], [7.302, 9.564, 21.698], [2.751, 8.883, 15.963], [3.8, 9.563, 21.701], [3.926, 9.782, 17.625], [2.05, 9.608, 23.658], [2.052, 0.478, 22.185], [0.303, 6.842, 21.895], [9.052, 0.479, 22.183], [5.552, 1.918, 23.709], [5.552, 4.359, 23.66], [1.203, 7.958, 17.452], [1.707, 3.062, 19.727], [7.302, 3.063, 23.284], [3.802, 1.591, 21.895], [0.598, 1.838, 17.574], [3.802, 6.84, 21.898], [7.3, 4.314, 21.701], [2.049, 4.358, 23.661], [4.364, 6.77, 18.729], [9.053, 5.728, 22.185], [5.063, 0.818, 16.854], [1.423, 2.085, 14.636], [4.871, 2.979, 16.027], [7.58, 2.348, 15.396], [0.32, 1.314, 19.403], [9.052, 4.357, 23.658], [3.872, 4.67, 18.256], [7.292, 9.63, 19.303], [5.553, 9.609, 23.657], [0.273, 4.553, 19.467], [7.783, 9.468, 15.487], [3.802, 3.063, 23.285], [3.093, 8.204, 19.505], [1.438, 7.968, 14.757], [3.657, 0.214, 15.426], [6.278, 0.595, 15.143], [4.189, 8.375, 14.435], [0.069, 3.894, 11.961], [4.804, 3.801, 14.013], [7.356, 4.317, 16.224], [9.759, 6.293, 12.398], [7.536, 2.398, 19.717], [5.789, 4.043, 17.371], [7.575, 2.06, 10.636], [4.989, 5.679, 14.842], [6.051, 5.889, 17.745], [6.826, 2.213, 17.42], [6.498, 7.933, 15.417], [1.003, 7.972, 19.662], [9.131, 8.926, 16.83], [0.216, 1.577, 15.735], [4.315, 1.92, 13.133], [6.952, 3.569, 11.714], [9.302, 5.137, 16.349], [-0.028, 7.597, 13.631], [0.932, 10.154, 16.174]]}, "run_times": ["melt and quench of 2 cells with the learned potential PET-MAD, 64 runs (168 atoms): 4,223 to 6,777 s each on 4 vCPUs (AMD EPYC).", "r²SCAN relaxation, 127 runs (168 atoms): 143 to 1,041 s each on 16 vCPUs (AMD EPYC, Intel Xeon).", "HSE06 single point, 4 runs (168 atoms): 606 to 761 s each on 16 vCPUs (AMD EPYC, Intel Xeon)."]}